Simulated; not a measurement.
{"step": "cyclo[CH(SiCl)CHCHCHCH]* → (Cp)* + SiCl*", "abbreviations": {"Cp": "cyclopentadienyl, C5H5"}, "face": "PtSi(011)", "about": "Part of a network of reactions for the thermal atomic layer deposition of PtSi on itself. The slab was cut from the crystal at rev-vdW-DF2's lattice (a = 5.657, b = 3.626, c = 5.967 Å), and is 8.2 Å thick, with its lowest 50% of atoms held and Si outermost. In rev-vdW-DF2 it had the lowest surface energy of 37 endings of 9 low-index faces that aren't polar, each in its smallest cell, at chemical potentials midway between those of the film's equilibria with its two neighbouring solids. In rev-vdW-DF2's tests of this slab with Cl, CO and an adatom, a finer k-mesh than the energies' moved an energy of adsorption by up to 0.02 eV (1.4%), and more held layers by 0.11 eV (9.7%), where the percentages are of those energies' mean size.", "method": "Plane-wave PAW DFT in our DFT code. rev-vdW-DF2 made the structures and vibrations, from starts that learned potentials proposed, and r²SCAN+rVV10, optB88-vdW and RPBE are single points on those structures. optB88-vdW is close kin to rev-vdW-DF2, so their agreement shows little, and RPBE has no dispersion, so it binds large fragments too weakly. A star marks what is adsorbed. Each fragment is alone in its cell on a clean face, where a film that grows is crowded and rough. Energies are electronic, with no zero-point energy unless they say so. The slab is Pt48Si48, with its lowest 48 atoms held, in a cell of 1.58 nm² by 25 Å, with a dipole correction. Its k-mesh is 2×2 shifted for structures and 2×2 shifted for energies, which are extrapolated from a Gaussian smearing of 0.2 eV. Each energy had a search for lower electronic states. rev-vdW-DF2's also tested for a magnet, and the other methods have spin only where it found one. Wavenumbers are with the slab held still, so by the reduced mass the stretch of a bond to one of its atoms is too low, by up to about half where that atom is much the lighter. Reactants and products are each at their lowest found, and apart, from runs that aren't among those timed here. Atoms count as bonded within 1.22 times the sum of their covalent radii plus 0.1 Å, and hollows of different stacking aren't told apart.", "search": "The learned potential PET-MAD began 18 scans and 40 guesses with the bonds half made, and refined the lowest, which it also tried at 24 other places. Another learned potential climbed from 32 copies of the lowest tops. DFT tried 3 of the lowest paths, and a lower one may exist. Moves between sites and conformers are taken to be faster than the step. One calculator jumped between all these structures, which is the likely cause of any warning on its trajectory's energy.", "known_errors": ["Against 15 barriers of small molecules on Ru, Rh, Ir and NiAl, derived from measurements (three are those of functionals that match molecular beams, one of them RPBE), the mean absolute error was 0.41 eV (46% of the mean size) in rev-vdW-DF2, 0.50 (55%) in r²SCAN+rVV10, 0.35 (39%) in optB88-vdW and 0.16 (18%) in RPBE. On average rev-vdW-DF2 put the 7 from the gas 0.56 eV (77%) too low, the 5 splittings on the surface 0.29 eV (31%) too low and the 3 recombinations 0.28 eV (22%) too high. In rev-vdW-DF2, 29 differences between them of over 0.2 eV (0.87 on average) were 58% off, and 86% had the right sign. So rev-vdW-DF2 missed our pass mark (0.2 eV and 25%, with differences under 50% off and 85% right in sign). RPBE met it. Trends between faces are barely tested. No measured case had a halogen, a precursor or a large ligand, or was on Mo or a silicide.", "A random 162 steps were searched again on PET-MAD alone, about three times as hard and from another seed. In rev-vdW-DF2 its top was over 0.1 eV lower (about 14% of a typical barrier) in 24, and that much higher in 11. Only 10 of the lower ones were converged saddles that lead to the products, and those were at most 0.5 eV lower.", "As a test of the program alone, VASP made r²SCAN+rVV10 single points on the same structures for 1099 steps of smaller fragments without spin. Its barriers differed from our DFT code's by a mean 0.004 eV (0.6% of their mean size), and by at most 0.03."], "outcome": "The top is a saddle that was converged on DFT's forces, with a negative curvature along its mode. DFT relaxations from its two sides gave the structures before and after it. Those could stop at 0.05 eV/Å, so either may be a shelf and no true minimum.", "top_above_the_reactants_eV": {"rev-vdW-DF2": 0.73, "r²SCAN+rVV10": 0.87, "optB88-vdW": 0.73, "RPBE": 0.64, "range": "0.23 eV, 31% of their mean size (0.14 eV without RPBE)"}, "reaction_energy_eV": {"rev-vdW-DF2": 0.37, "r²SCAN+rVV10": 0.42, "optB88-vdW": 0.46, "RPBE": 0.27, "range": "0.19 eV, 50% of their mean size (0.09 eV without RPBE)", "signs": "agree"}, "rates": {"about": "By transition-state theory, at kT/h over the highest in free energy of the top and the two sides, with no tunnelling, diffusion or count of equivalent paths. Where two fragments meet, a constant is per site, and is to be multiplied by both coverages. The adsorbate's atoms vibrate harmonically on a rigid slab, with imaginary modes and those under 50 cm⁻¹ raised to that, which understates the entropy of what is loosely bound.", "°C": [200, 300, 400], "forward": {"rev-vdW-DF2_zero_point_change_to_the_top_eV": -0.04, "rev-vdW-DF2_prefactor_over_the_top_at_300_°C_per_s": "5.0e+13", "log10_rate_constant_per_s": {"rev-vdW-DF2": [6.3, 7.6, 8.6], "r²SCAN+rVV10": [4.7, 6.4, 7.5], "optB88-vdW": [6.3, 7.7, 8.6], "RPBE": [7.2, 8.4, 9.3], "range": [2.5, 2.0, 1.8], "range_without_RPBE": [1.6, 1.3, 1.1]}}, "backward": {"rev-vdW-DF2_zero_point_change_to_the_top_eV": -0.01, "rev-vdW-DF2_prefactor_over_the_top_at_300_°C_per_s": "1.3e+13", "log10_rate_constant_per_s": {"rev-vdW-DF2": [9.4, 10.1, 10.6], "r²SCAN+rVV10": [8.4, 9.3, 9.9], "optB88-vdW": [10.3, 10.9, 11.2], "RPBE": [9.3, 10.0, 10.5], "range": [1.9, 1.6, 1.3], "range_without_RPBE": [1.9, 1.6, 1.3]}}}, "in_rev-vdW-DF2": {"apart": {"cyclo[CH(SiCl)CHCHCHCH]*": "Si to 1 Pt and 1 Si; C to 1 Si (×2)", "(Cp)*": "C to 1 Si (×2); C to 1 Pt", "SiCl*": "Si to 2 Pt and 1 Si"}, "along_the_path": {"before": {"eV_against_the_top_on_the_structures_mesh": -0.73, "parting_Si2–C3_Å": 1.97, "bonded": "Si to 1 Pt and 1 Si; C to 1 Si (×2)"}, "top": {"eV_against_the_top_on_the_structures_mesh": 0.0, "parting_Si2–C3_Å": 3.33, "bonded": "Si to 2 Pt and 1 Si; C to 1 Si (×2)"}, "after": {"eV_against_the_top_on_the_structures_mesh": -0.21, "parting_Si2–C3_Å": 3.92, "bonded": "Si to 2 Pt and 1 Si; C to 1 Si"}}, "at_the_top": {"bonds_to_the_slab_Å": {"Si2–Si(s)": [2.42], "Si2–Pt(s)": [2.43, 2.46], "C9–Si(s)": [1.95], "C11–Si(s)": [2.34]}, "own_bonds_Å": {"Cl1–Si2": 2.1, "C3–C5": 1.42, "C5–C7": 1.38, "C7–C9": 1.49, "C3–C11": 1.41, "C9–C11": 1.53}, "bader_charge_e": -0.19, "bader_charges_e": {"Cl1": -0.74, "Si2": 1.12, "C3": -0.04, "C5": -0.02, "C7": -0.04, "C9": -0.57, "C11": -0.2}, "work_function_eV": {"clean": 5.07, "with_it": 4.61}, "d_band_centre_of_the_bonded_atoms_when_clean_eV": -3.4, "largest_move_of_a_slab_atom_Å": 0.27, "wavenumbers_cm-1": "66i 62 68 75 95 148 165 217 248 279 306 495 534 634 732 770 792 802 839 902 916 949 979 1044 1059 1090 1158 1248 1346 1376 1471 2919 3070 3106 3114 3129", "structure_Å": "Cl1 0.00 0.00 2.61; Si2 -0.41 -1.09 0.86; C3 0.42 -3.78 2.65; H4 1.02 -2.96 3.06; C5 -1.00 -3.83 2.64; H6 -1.66 -3.03 2.98; C7 -1.40 -5.04 2.14; H8 -2.43 -5.37 2.01; C9 -0.22 -5.87 1.77; H10 -0.15 -6.80 2.36; C11 0.96 -4.94 2.06; H12 1.91 -5.37 2.38; Pt(s) -0.68 0.23 -1.20; Pt(s) 1.28 -1.87 -0.70; Si(s) -2.67 -1.07 0.03; Si(s) -0.32 -6.48 -0.08; Si(s) 1.88 -4.12 0.07"}}, "run_times": ["a search for a fragment's poses with the learned potential PET-MAD (108 atoms): 850 s on 16 vCPUs (AMD EPYC).", "a search for a step's saddles with the learned potential PET-MAD (108 atoms): 863 s on 16 vCPUs (Intel Xeon).", "rev-vdW-DF2 search for a saddle and its ends in our DFT code, with the learned potential PET-MAD choosing the steps, 2 runs (108 atoms): 625 to 3,616 s each on 16 vCPUs (AMD EPYC, Intel Xeon).", "rev-vdW-DF2 relaxation of a slab in our DFT code (96 atoms): 43 s on 16 vCPUs (AMD EPYC).", "rev-vdW-DF2 single point on a slab in our DFT code, with a search for lower electronic states, 3 runs (96 to 108 atoms): 25 to 316 s each on 16 vCPUs (AMD EPYC).", "r²SCAN+rVV10 single point on a slab in our DFT code, with a search for lower electronic states, 2 runs (96 to 108 atoms): 137 to 158 s each on 16 vCPUs (AMD EPYC).", "optB88-vdW single point on a slab in our DFT code, with a search for lower electronic states, 2 runs (96 to 108 atoms): 42 to 228 s each on 16 vCPUs (AMD EPYC, Intel Xeon).", "RPBE single point on a slab in our DFT code, with a search for lower electronic states, 2 runs (96 to 108 atoms): 25 to 78 s each on 16 vCPUs (AMD EPYC, Intel Xeon).", "searches for saddles and their ends with a learned potential, and not DFT (108 atoms): 26 s on one shared H100.", "rev-vdW-DF2 force constants of an adsorbate by finite differences in our DFT code, 2 runs (108 atoms): 728 to 2,184 s each on 16 vCPUs (AMD EPYC, Intel Xeon)."]}